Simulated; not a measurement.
{"formula": "CsF", "space_group": "Pm-3m", "property": "band gap under pressure", "method": {"name": "r²SCAN, from cells of slightly less and more volume with the shape and atoms relaxed, at 0 K", "program": "dft", "known_error": "In our tests of r²SCAN on nine mostly stiff crystals without moments, the gap's dE/d ln V was on average 1.0 eV from the measured one and its dE/dP 7 meV per GPa, though a soft crystal's error per GPa can be many times that."}, "notes": ["The remaining notes are on the crystal's structure and ground state.", "A real form can lie above another if it is made at high pressure or temperature. DFT can also misrank two forms, as r²SCAN puts rutile above anatase, and hcp Co above bcc.", "The gap of a halide in r²SCAN is typically 25 to 35% too narrow, by our tests."], "caution": "Some of these results are doubtful; see the notes after them.", "values": {"gap_slope_with_pressure_meV_per_GPa": 25.7, "gap_slope_with_log_volume_eV": -0.81, "least_direct_gap_slope_with_log_volume_eV": -0.81, "hydrostatic_bulk_modulus_GPa": 31.4}, "measured": ["Measured on CsF (rock-salt, Fm-3m): bulk modulus 23.5 GPa.", "Measured on CsF (NaCl structure, Fm-3m): bulk modulus 23.89 GPa (298 K, from single-crystal elastic constants).", "Measured on CsF (Fm-3m): bulk modulus 25 GPa (295 K, average of room-temperature measurements in Landolt-Börnstein)."], "structure": {"cell": {"a": 3.635}, "sites": [["Cs", "1a", 0, 0, 0], ["F", "1b", 0.5, 0.5, 0.5]], "relaxed_in": "r²SCAN", "starting_structure": "a calculated one from the Materials Project"}, "ground_state": {"method": "r²SCAN", "program": "dft", "energy_above_hull_meV_per_atom": 72, "band_gap_eV": 6.75, "magnetic_order": "none"}, "notes_on_the_results": {"notes": ["With 2% less and more volume (steps of 0.02 in ln V), and the shape and atoms relaxed, the pressure changes by +0.66 and −0.59 GPa, which is a bulk modulus of 31.4 GPa.", "The r²SCAN gap changes by +15 meV when squeezed and by −17 meV when stretched, so dE/d ln V is −0.81 eV and dE/dP is 25.7 meV per GPa.", "The gap stays direct, so the least direct gap has nearly the same slope.", "A slope of under 1 eV in the volume is within the method's error, so even its sign is unsure.", "The remaining notes are on the crystal's structure and ground state.", "The crystal lies 72 meV per atom above another structure of this formula, a measured one (COD 9008621) in space group Fm-3m."]}, "run_times": {"this_property": ["r²SCAN relaxation in a fixed cell, 3 runs (2 atoms, 864 k-points, 1 step): 5 to 6 s each on 4 vCPUs (AMD EPYC), summing to 16 s.", "r²SCAN single point with band energies, 3 runs (2 atoms, 256 k-points, bands at 36 k-points): 4 to 5 s each on 4 vCPUs (AMD EPYC), summing to 14 s.", "Together these used 2.0 vCPU-minutes."]}}